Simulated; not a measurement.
{"formula": "NaBaCr2F9", "space_group": "P2_1/c", "property": "altermagnetism and spin splitting", "method": {"name": "r²SCAN+U (U = 1 eV on Cr)", "program": "dft", "known_error": "Its classing of a given order agreed with a second analysis for all 137 antiferromagnets in our tests, so it is as sure as the calculated order and structure."}, "notes": ["These values belong to the calculated collinear order, which may well not be the real one, and another order would have others.", "The remaining notes are on the crystal's structure and ground state.", "In our tests on five chlorides and bromides, the gap in r²SCAN with a U was up to 1.5 eV too narrow. We have tested no fluoride, whose gap may be several eV too narrow.", "r²SCAN+U can choose the wrong magnetic order, or give one to a crystal that really has none."], "caution": "The crystal's structure or ground state is in some doubt; see the notes after the results.", "values": {"is_altermagnet": false, "largest_spin_moment_within_a_sphere_μB": 2.37, "best_other_order_less_best_altermagnet_meV_per_magnetic_atom": -1.0}, "structure": {"cell": {"a": 5.397, "b": 17.342, "c": 8.946, "beta": 125.41}, "sites": [["Na", "4e", 0.0575, 0.0395, 0.307], ["Ba", "4e", 0.1595, 0.7148, 0.9333], ["Cr", "4e", 0.3097, 0.1215, 0.0904], ["Cr", "4e", 0.4939, 0.5795, 0.7285], ["F", "4e", 0.0869, 0.5754, 0.4993], ["F", "4e", 0.1089, 0.0815, 0.558], ["F", "4e", 0.1244, 0.208, 0.9379], ["F", "4e", 0.2835, 0.1649, 0.2733], ["F", "4e", 0.3011, 0.6626, 0.3005], ["F", "4e", 0.3209, 0.0671, 0.9044], ["F", "4e", 0.3294, 0.5806, 0.8634], ["F", "4e", 0.4992, 0.0322, 0.2478], ["F", "4e", 0.4912, 0.1871, 0.7808]], "relaxed_in": "r²SCAN+U (U = 1 eV on Cr)", "starting_structure": "a measured one from the Crystallography Open Database"}, "ground_state": {"method": "r²SCAN+U", "program": "dft", "energy_above_hull_meV_per_atom": 0, "magnetic_order": "antiferromagnetic", "kind_of_order_is_decided_in_this_method": false}, "notes_on_the_results": {"notes": ["In the calculated order, spins are opposed in 1/3 of the Cr1–Cr2 pairs at 3.64 Å and in all of the Cr2–Cr2 pairs at 4.96 Å. An element's sites are numbered as they come in the structure. The real crystal's pattern can be another.", "It isn't an altermagnet, since an inversion takes one spin's atoms to the other's, which makes the two spins' bands the same at every k-point. Of the orders that were searched, the best altermagnet lies 1 meV per Cr higher. That compares the best order of each sort on the structure and k-points of the search's rougher runs, and so leaves out what each gains by relaxing.", "The remaining notes are on the crystal's structure and ground state.", "The magnetic order is undecided, since the lowest states are too close to rank with confidence."]}}